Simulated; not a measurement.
{"material": "amorphous SiO₂/largely crystalline HfO₂ with an oxide layer of 75% Nd and 25% Dy", "family": "dipole layers between amorphous silica and largely crystalline hafnia", "design": {"dopant": "Dy", "codopant": "Nd", "share": 75}, "added_cations_1e14_per_cm2": {"Dy": 1.81, "Nd": 5.44}, "method": "Learned potentials made this structure. NEP89 quenched the two films, and PET-MAD relaxed them, and then, with every mass set to 25 u, melted the middle of the stack at 5000 K, held it at 3200 K for 4.5 ps, cooled it to 1400 K in 9 ps and then to 100 K, and relaxed it. r²SCAN in our DFT code at 500 eV (PAW, Γ point, dipole correction) then relaxed it for up to 12 steps, towards 0.12 eV/Å. Atoms tagged 0 stayed where the potentials put them, and those tagged 2 moved as one body. The undoped stacks' and crystalline oxides' values were calculated beforehand in our DFT code, with the same PAW files. A threshold shift is the vacuum step of a blank, which is the same stack with a layer of HfO₂, less this stack's. The learned potential is poor for open 4f shells, so it melted Y in place of Dy, and only the DFT relaxation tells the two apart. There Dy is trivalent, with its 4f electrons held in the core, so their levels are left out of the gap. The learned potential is poor for open 4f shells, so it melted La in place of Nd, and only the DFT relaxation tells the two apart. There Nd is trivalent, with its 4f electrons held in the core, so their levels are left out of the gap.", "check_against_measurements": "This method missed its check: for six elements, differences between mean shifts were 0.32 V off, where 0.25 was allowed and predicting no change gives 0.44. That supports a large change's direction, and not its size. The other quantities are unchecked. Measured with Dy alone, in other stacks: about −0.25 V from a 1 nm cap, of which an unknown share reached the interface (Van Elshocht et al., Journal of Vacuum Science and Technology B 27, 209, 2009). No measured shift was compared for Nd.", "limits": "There is no silicon channel, gate metal or fixed charge, and the layer was put at the interface by hand. The potentials have no explicit long-range electrostatics. PET-MAD's energies favour large dipoles more than r²SCAN's do, so it probably exaggerates differences between layers. The slab's free faces can set its gap. The melt's height is fixed by an assumed volume for each oxide, which the added thickness mostly repeats.", "note": "This is one small glass. Its step scatters from glass to glass by 0.6 to 1.2 V, depending on the layer, so only the mean of many is a prediction. A state's shares are as our DFT code divides it among the atoms, and another division would give other shares.", "caution": "Some of these results are doubtful; see the notes after them.", "zero_of_the_shifts": "The blank only adds HfO₂ to HfO₂, which should shift nothing, yet its vacuum step lies 0.26 ± 0.05 V from that of the stack with no layer, for an unknown cause. So the zero of these shifts is unsure by about that much, and those from the blank were mostly more negative than the measured ones.", "threshold_shift_of_all_cells_V": {"mean": -0.584, "standard_error": 0.072, "cells": 128, "mean_from_the_stack_with_no_layer": -0.319}, "r2SCAN": {"vacuum_step_hafnia_less_silica_eV": -0.597, "slab_gap_eV": 4.024, "highest_filled_state_shares": {"O": 0.95, "Si": 0.0, "Hf": 0.04, "Dy": 0.01, "Nd": 0.0}, "lowest_empty_state_shares": {"O": 0.41, "Si": 0.0, "Hf": 0.57, "Dy": 0.0, "Nd": 0.01}, "threshold_shift_V": -1.225, "largest_force_left_eV_per_angstrom": 0.06, "dopants": {"Dy": {"effective_coordination_number": 5.89, "oxygen_bond_angstrom": 2.291, "share_of_its_oxygens_on_Si": 0.23, "share_of_its_oxygens_on_Hf": 0.77}, "Nd": {"effective_coordination_number": 5.51, "oxygen_bond_angstrom": 2.375, "share_of_its_oxygens_on_Si": 0.34, "share_of_its_oxygens_on_Hf": 0.78}}, "Si_O_Si_bridges": 43, "oxygens_on_one_Si": 10, "O_O_bonds": 0}, "structure_from_the_learned_potentials": {"cell_angstrom": [10.5, 10.5, 29.0], "elements": "O O Si O O O O O O Si Si Si Si O O Si O Si O O O Si Si O O Si O O Si O O O O Si O Si Si O O Si O O O O O O O O Si O O O Si O O O O Si Si Si Si O Si Si O O O O O Si O O Hf O O Hf O Hf Hf O O O Hf Hf O O Hf O Hf O Hf O O O Hf O Hf O O O O O Hf O O O O O O O O O O O O O O O O Hf O O Hf Hf O O O Hf O O Hf Hf O O O Hf O O Hf Hf O Hf Hf Hf Dy Nd Dy O O O O Nd O O O O O Nd Nd O Nd O O Nd", "tags": "11001001010010001110111011101010100111100110100101100101011000010011101021212121212121112222221211111221222211121111211111121122221122221221212211111111111111111111", "positions_angstrom": [[1.182, 3.962, 11.44], [4.183, 8.481, 9.776], [0.344, 5.976, 6.121], [9.718, 9.804, 5.31], [3.488, 3.73, 10.088], [4.152, 6.838, 7.808], [7.251, 0.693, 5.194], [8.984, 4.219, 11.472], [0.529, 8.757, 7.428], [8.318, 10.025, 10.681], [0.458, 9.596, 8.8], [3.5, 6.407, 6.381], [5.585, 5.936, 11.797], [6.832, 5.11, 6.671], [0.654, 3.058, 7.853], [5.507, 4.121, 6.54], [7.056, 10.028, 9.652], [9.244, 7.809, 12.552], [8.125, 5.516, 9.188], [6.113, 8.684, 7.814], [1.936, 1.832, 10.181], [5.052, 3.689, 9.692], [8.443, 5.607, 10.803], [4.323, 5.068, 5.924], [0.201, 8.333, 13.016], [2.781, 8.342, 10.624], [1.147, 2.285, 15.028], [5.189, 3.599, 8.047], [0.715, 2.043, 9.118], [5.562, 2.706, 5.668], [7.212, 5.949, 11.794], [8.28, 10.356, 7.397], [7.935, 0.967, 11.381], [6.818, 10.139, 8.08], [4.544, 0.043, 5.278], [2.531, 3.018, 11.14], [10.348, 2.945, 14.314], [5.554, 10.388, 11.843], [9.627, 9.634, 9.796], [5.759, 1.071, 5.831], [3.595, 9.379, 7.428], [5.234, 7.542, 12.012], [5.775, 2.357, 10.379], [9.48, 6.137, 7.051], [3.176, 2.504, 12.524], [8.721, 3.647, 7.401], [3.735, 7.748, 5.419], [1.622, 9.062, 9.767], [0.486, 8.895, 5.794], [9.98, 2.374, 10.102], [9.546, 6.718, 11.3], [1.92, 6.02, 6.599], [4.563, 8.34, 8.232], [8.909, 2.693, 14.981], [1.916, 9.595, 5.349], [5.442, 5.144, 10.35], [0.292, 7.362, 5.225], [4.787, 9.069, 12.451], [6.336, 1.342, 11.599], [8.717, 0.44, 5.926], [3.476, 9.358, 5.8], [0.119, 4.393, 5.642], [10.071, 3.192, 6.636], [10.201, 3.182, 11.476], [9.642, 1.796, 5.924], [0.574, 0.648, 8.424], [2.425, 6.907, 11.188], [3.198, 9.309, 11.929], [6.182, 2.176, 12.952], [8.234, 5.179, 7.538], [8.267, 8.954, 11.906], [5.866, 0.78, 7.427], [6.622, 6.037, 22.279], [10.342, 2.229, 12.792], [4.873, 7.151, 21.988], [7.166, 5.558, 18.035], [6.621, 4.664, 23.752], [4.7, 4.265, 19.517], [1.375, 3.374, 23.38], [5.073, 5.544, 17.984], [3.124, 4.665, 23.75], [8.777, 4.868, 17.039], [8.374, 8.624, 23.375], [1.219, 8.436, 19.792], [1.376, 9.879, 21.793], [3.471, 3.238, 18.407], [8.333, 2.663, 19.839], [1.69, 7.001, 18.442], [3.122, 6.037, 22.277], [3.123, 9.914, 23.751], [10.123, 0.791, 22.275], [10.123, 4.667, 23.752], [3.123, 2.224, 23.806], [6.623, 7.474, 23.804], [2.25, 3.089, 16.681], [1.375, 4.628, 21.796], [1.818, 8.069, 16.621], [10.084, 1.389, 20.173], [3.445, 5.708, 20.159], [4.835, 0.428, 17.708], [3.235, 1.122, 20.236], [8.371, 4.629, 21.797], [8.374, 3.373, 23.379], [10.176, 6.766, 20.107], [10.123, 2.226, 23.804], [3.122, 7.473, 23.802], [4.873, 1.902, 21.989], [10.123, 7.476, 23.803], [6.698, 6.328, 20.073], [9.295, 10.362, 16.487], [9.717, 4.075, 19.424], [8.372, 9.878, 21.791], [6.25, 3.682, 15.263], [1.238, 9.504, 18.082], [8.353, 7.205, 18.222], [3.217, 8.876, 19.898], [8.373, 7.153, 21.988], [6.706, 3.776, 19.106], [6.294, 8.919, 19.519], [4.517, 9.928, 15.99], [4.934, 5.12, 13.054], [4.112, 1.323, 14.973], [10.348, 5.846, 18.149], [6.623, 0.788, 22.279], [1.196, 4.494, 17.459], [9.697, 9.295, 19.505], [10.122, 9.917, 23.745], [1.374, 8.624, 23.376], [4.873, 9.875, 21.794], [1.375, 1.905, 21.988], [8.103, 8.137, 19.984], [10.19, 0.385, 18.176], [4.874, 4.626, 21.794], [6.624, 2.224, 23.805], [6.624, 9.915, 23.75], [4.874, 8.621, 23.378], [1.128, 1.756, 17.798], [8.373, 1.904, 21.988], [3.123, 0.788, 22.28], [4.76, 3.06, 14.062], [1.373, 7.154, 21.987], [4.865, 0.118, 19.644], [10.122, 6.039, 22.28], [4.874, 3.373, 23.377], [4.573, 7.424, 19.222], [7.341, 1.495, 16.227], [8.179, 4.914, 14.895], [6.538, 9.862, 15.819], [4.622, 9.097, 14.044], [10.388, 4.555, 14.111], [2.368, 9.778, 15.591], [8.369, 8.33, 15.946], [8.482, 1.676, 18.171], [6.546, 1.149, 20.209], [10.47, 7.192, 16.525], [2.425, 6.899, 15.051], [8.589, 7.07, 13.861], [1.371, 2.99, 19.79], [4.567, 6.142, 15.522], [3.43, 4.063, 15.334], [1.374, 6.262, 13.106], [6.838, 6.373, 16.124], [4.016, 8.122, 16.985], [2.176, 0.404, 13.717]]}, "structure_after_r2SCAN": {"cell_angstrom": [10.5, 10.5, 29.0], "elements": "O O Si O O O O O O Si Si Si Si O O Si O Si O O O Si Si O O Si O O Si O O O O Si O Si Si O O Si O O O O O O O O Si O O O Si O O O O Si Si Si Si O Si Si O O O O O Si O O Hf O O Hf O Hf Hf O O O Hf Hf O O Hf O Hf O Hf O O O Hf O Hf O O O O O Hf O O O O O O O O O O O O O O O O Hf O O Hf Hf O O O Hf O O Hf Hf O O O Hf O O Hf Hf O Hf Hf Hf Dy Nd Dy O O O O Nd O O O O O Nd Nd O Nd O O Nd", "tags": "11001001010010001110111011101010100111100110100101100101011000010011101021212121212121112222221211111221222211121111211111121122221122221221212211111111111111111111", "positions_angstrom": [[1.12, 4.194, 11.163], [4.172, 8.584, 9.743], [0.344, 5.976, 6.121], [9.718, 9.804, 5.31], [3.441, 3.996, 9.857], [4.152, 6.838, 7.808], [7.251, 0.693, 5.194], [8.977, 4.354, 11.339], [0.529, 8.757, 7.428], [8.301, 10.2, 10.618], [0.458, 9.596, 8.8], [3.5, 6.407, 6.381], [5.625, 6.182, 11.646], [6.832, 5.11, 6.671], [0.654, 3.058, 7.853], [5.507, 4.121, 6.54], [7.009, 10.093, 9.65], [9.322, 8.051, 12.311], [8.068, 5.59, 9.133], [6.113, 8.684, 7.814], [1.976, 1.974, 10.151], [5.037, 3.851, 9.648], [8.437, 5.75, 10.719], [4.323, 5.068, 5.924], [0.285, 8.621, 12.642], [2.817, 8.465, 10.652], [1.227, 2.694, 14.786], [5.189, 3.599, 8.047], [0.729, 2.047, 9.101], [5.562, 2.706, 5.668], [7.243, 6.046, 11.768], [8.28, 10.356, 7.397], [7.933, 1.168, 11.258], [6.818, 10.139, 8.08], [4.544, 0.043, 5.278], [2.505, 3.323, 10.938], [10.379, 3.277, 14.112], [5.572, 10.64, 11.883], [9.597, 9.702, 9.759], [5.759, 1.071, 5.831], [3.595, 9.379, 7.428], [5.406, 7.799, 11.757], [5.702, 2.536, 10.382], [9.48, 6.137, 7.051], [3.208, 2.94, 12.326], [8.721, 3.647, 7.401], [3.735, 7.748, 5.419], [1.607, 9.095, 9.79], [0.486, 8.895, 5.794], [9.973, 2.395, 10.044], [9.509, 6.926, 11.076], [1.92, 6.02, 6.599], [4.563, 8.34, 8.232], [8.939, 3.094, 14.763], [1.916, 9.595, 5.349], [5.461, 5.318, 10.251], [0.292, 7.362, 5.225], [4.872, 9.236, 12.37], [6.36, 1.574, 11.586], [8.717, 0.44, 5.926], [3.476, 9.358, 5.8], [0.119, 4.393, 5.642], [10.071, 3.192, 6.636], [10.203, 3.346, 11.316], [9.642, 1.796, 5.924], [0.574, 0.648, 8.424], [2.558, 7.02, 11.23], [3.271, 9.503, 11.889], [6.312, 2.486, 12.891], [8.234, 5.179, 7.538], [8.236, 9.177, 11.871], [5.866, 0.78, 7.427], [6.593, 6.767, 21.82], [10.418, 2.436, 12.652], [4.844, 7.88, 21.529], [7.146, 6.216, 17.622], [6.592, 5.394, 23.292], [4.684, 4.947, 19.129], [1.346, 4.103, 22.92], [5.058, 6.182, 17.57], [3.095, 5.394, 23.291], [8.784, 5.495, 16.688], [8.344, 9.354, 22.916], [1.223, 9.139, 19.374], [1.347, 10.609, 21.334], [3.422, 3.894, 18.091], [8.311, 3.322, 19.39], [1.645, 7.635, 18.107], [3.093, 6.767, 21.818], [3.094, 10.644, 23.292], [10.094, 1.52, 21.816], [10.094, 5.397, 23.293], [3.094, 2.953, 23.347], [6.594, 8.203, 23.345], [2.237, 3.699, 16.401], [1.346, 5.358, 21.337], [1.82, 8.619, 16.265], [10.063, 2.061, 19.742], [3.431, 6.412, 19.721], [4.9, 1.024, 17.235], [3.207, 1.811, 19.788], [8.342, 5.358, 21.338], [8.344, 4.103, 22.92], [10.079, 7.446, 19.692], [10.094, 2.955, 23.344], [3.093, 8.203, 23.343], [4.844, 2.632, 21.53], [10.094, 8.206, 23.344], [6.673, 7.038, 19.631], [9.244, 10.874, 16.113], [9.725, 4.728, 19.034], [8.342, 10.608, 21.332], [6.286, 4.051, 15.079], [1.238, 10.145, 17.639], [8.293, 7.907, 17.756], [3.214, 9.576, 19.453], [8.344, 7.883, 21.529], [6.7, 4.479, 18.732], [6.29, 9.626, 19.116], [4.559, 10.366, 15.615], [4.934, 5.46, 12.918], [4.142, 1.647, 14.524], [10.334, 6.481, 17.788], [6.594, 1.518, 21.82], [1.188, 5.131, 17.11], [9.71, 9.973, 19.112], [10.093, 10.646, 23.286], [1.345, 9.354, 22.916], [4.844, 10.605, 21.335], [1.346, 2.635, 21.53], [8.096, 8.827, 19.539], [10.154, 1.008, 17.752], [4.845, 5.356, 21.335], [6.595, 2.953, 23.346], [6.595, 10.644, 23.291], [4.844, 9.351, 22.919], [1.1, 2.382, 17.454], [8.344, 2.634, 21.529], [3.094, 1.518, 21.821], [4.809, 3.489, 13.856], [1.344, 7.883, 21.528], [4.835, 0.797, 19.195], [10.093, 6.769, 21.821], [4.845, 4.102, 22.918], [4.598, 8.101, 18.832], [7.306, 1.903, 15.866], [8.178, 5.294, 14.602], [6.557, 10.313, 15.4], [4.812, 8.998, 13.948], [10.424, 4.867, 13.83], [2.435, 10.188, 15.111], [8.364, 8.805, 15.522], [8.468, 2.314, 17.741], [6.501, 1.864, 19.753], [10.46, 7.805, 16.144], [2.404, 7.292, 14.836], [8.79, 7.314, 13.653], [1.31, 3.636, 19.392], [4.576, 6.687, 15.201], [3.49, 4.522, 15.055], [1.309, 6.584, 13.059], [6.846, 6.894, 15.683], [4.009, 8.652, 16.673], [2.181, 0.961, 13.365]]}, "notes_on_the_results": {"known_limit": "Where our DFT code holds a lanthanide's 4f shell in the core, it uses pslibrary's PAW files with an added f projector. That projector was set by agreement with VASP, so a repeat in VASP isn't wholly independent. "}, "run_times": ["melt and quench of 2 cells with the learned potential PET-MAD, 64 runs (164 atoms): 2,217 to 6,336 s each on 4 vCPUs (AMD EPYC, Intel Xeon).", "r²SCAN relaxation in our DFT code, 128 runs (164 atoms): 153 to 1,060 s each on 16 vCPUs (AMD EPYC, Intel Xeon).", "HSE06 single point in our DFT code, 4 runs (164 atoms): 430 to 1,171 s each on 16 vCPUs (AMD EPYC, Intel Xeon)."]}